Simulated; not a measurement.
{"material": "amorphous SiO₂/largely crystalline HfO₂ with an oxide layer of 75% Al and 25% Lu", "family": "dipole layers between amorphous silica and largely crystalline hafnia", "design": {"dopant": "Al", "codopant": "Lu", "share": 25}, "added_cations_1e14_per_cm2": {"Al": 5.44, "Lu": 1.81}, "method": "Learned potentials made this structure. NEP89 quenched the two films, and PET-MAD relaxed them, and then, with every mass set to 25 u, melted the middle of the stack at 5000 K, held it at 3200 K for 4.5 ps, cooled it to 1400 K in 9 ps and then to 100 K, and relaxed it. r²SCAN at 500 eV (PAW, Γ point, dipole correction) then relaxed it for up to 12 steps, towards 0.12 eV/Å. Atoms tagged 0 stayed where the potentials put them, and those tagged 2 moved as one body. The undoped stacks' and crystalline oxides' values were calculated beforehand in the DFT code, with the same PAW files. A threshold shift is the vacuum step of a blank, which is the same stack with a layer of HfO₂, less this stack's.", "check_against_measurements": "This method missed its check: for six elements, differences between mean shifts were 0.32 V off, where 0.25 was allowed and predicting no change gives 0.44. That supports a large change's direction, and not its size. The other quantities are unchecked. Measured with Al alone, in other stacks: +40 mV for each 10¹⁴/cm² (Suarez-Segovia et al., IEEE Electron Device Letters), and +0.12 V for 0.56 nm of its oxide (Zheng et al., IEEE Transactions on Electron Devices, 2022). No measured shift was compared for Lu.", "limits": "There is no silicon channel, gate metal or fixed charge, and the layer was put at the interface by hand. The potentials have no explicit long-range electrostatics. PET-MAD's energies favour large dipoles more than r²SCAN's do, so it probably exaggerates differences between layers. The slab's free faces can set its gap. The melt's height is fixed by an assumed volume for each oxide, which the added thickness mostly repeats.", "note": "This is one small glass. Its step scatters from glass to glass by 0.6 to 1.2 V, depending on the layer, so only the mean of many is a prediction. A state's shares are as the DFT code divides it among the atoms, and another division would give other shares.", "zero_of_the_shifts": "The blank only adds HfO₂ to HfO₂, which should shift nothing, yet its vacuum step lies 0.26 ± 0.05 V from that of the stack with no layer, for an unknown cause. So the zero of these shifts is unsure by about that much, and those from the blank were mostly more negative than the measured ones. This layer's mean shift is negative from the blank and positive from the stack with no layer, so the calculation doesn't show which way it moves a threshold.", "threshold_shift_of_all_cells_V": {"mean": -0.041, "standard_error": 0.077, "cells": 127, "mean_from_the_stack_with_no_layer": 0.223}, "r2SCAN": {"vacuum_step_hafnia_less_silica_eV": -2.432, "slab_gap_eV": 3.905, "highest_filled_state_shares": {"O": 0.95, "Si": 0.03, "Hf": 0.0, "Al": 0.02, "Lu": 0.0}, "lowest_empty_state_shares": {"O": 0.4, "Si": 0.0, "Hf": 0.6, "Al": 0.0, "Lu": 0.0}, "threshold_shift_V": 1.665, "largest_force_left_eV_per_angstrom": 0.112, "dopants": {"Al": {"effective_coordination_number": 3.74, "oxygen_bond_angstrom": 1.759, "share_of_its_oxygens_on_Si": 0.56, "share_of_its_oxygens_on_Hf": 0.39}, "Lu": {"effective_coordination_number": 5.44, "oxygen_bond_angstrom": 2.245, "share_of_its_oxygens_on_Si": 0.18, "share_of_its_oxygens_on_Hf": 0.64}}, "Si_O_Si_bridges": 41, "oxygens_on_one_Si": 14, "O_O_bonds": 0}, "structure_from_the_learned_potentials": {"cell_angstrom": [10.5, 10.5, 29.0], "elements": "O Si Si O O Si Si O O Si O O O O O O Si Si O O O O O Si O O O O O Si O O Si Si Si O O O O O Si O Si O O Si O Si O O O O O O Si Si Si O Si O Si O O O O O Si Si Si O O O O O Hf O O O O O Hf O Hf O Hf O O O O Hf O O O O O Hf O Hf Hf O Hf O O Hf Hf O O O O Hf O O Hf O O Hf Hf O Hf Hf O Hf Hf O O O Hf O O O O Hf O Hf O O Hf Hf O O O O O O Al O Al O O O O O O O O O Lu O Al Al O Al Al Lu", "tags": "10001001011011011111001100001111101001110010110010011001110010110010011122221221212122121122222112222121121211221221121211111121211221122211111111111111111111111111", "positions_angstrom": [[5.342, 0.06, 11.811], [0.858, 0.258, 6.739], [0.683, 7.931, 6.391], [0.767, 7.976, 8.021], [1.35, 4.837, 13.099], [5.648, 7.048, 6.645], [1.409, 3.101, 6.804], [3.838, 5.322, 12.346], [6.904, 7.275, 5.593], [4.808, 0.284, 13.316], [0.798, 2.777, 17.777], [8.52, 2.298, 8.266], [0.544, 10.151, 18.09], [6.583, 1.35, 9.913], [2.857, 6.079, 8.111], [5.923, 10.019, 14.286], [2.343, 4.878, 11.835], [10.179, 8.152, 14.813], [9.829, 6.604, 14.239], [2.13, 8.409, 9.871], [10.346, 3.455, 6.546], [1.143, 9.414, 5.857], [4.667, 1.838, 13.659], [2.747, 8.647, 14.024], [4.306, 6.373, 5.99], [8.108, 4.556, 7.045], [7.948, 8.412, 7.678], [8.141, 2.042, 5.793], [9.218, 7.657, 11.387], [7.581, 2.569, 9.599], [9.595, 5.023, 11.661], [1.868, 5.909, 10.628], [4.18, 6.896, 12.108], [8.178, 8.204, 6.057], [6.565, 10.481, 10.771], [1.36, 10.481, 8.262], [1.685, 6.778, 5.863], [1.534, 1.198, 10.603], [6.306, 9.329, 9.666], [6.664, 1.275, 16.414], [8.206, 0.493, 6.347], [6.148, 6.028, 7.794], [9.688, 3.414, 11.47], [6.993, 0.261, 7.442], [2.704, 3.155, 15.027], [9.37, 9.256, 11.311], [1.627, 2.932, 8.391], [8.802, 3.104, 6.87], [10.02, 9.537, 9.841], [5.395, 8.51, 7.375], [6.852, 3.969, 9.296], [9.073, 4.12, 14.289], [4.184, 7.062, 10.463], [9.749, 0.4, 6.861], [2.838, 5.842, 6.517], [1.517, 2.705, 9.981], [8.549, 6.188, 11.143], [7.478, 6.018, 12.345], [6.639, 9.308, 8.11], [1.596, 1.596, 6.171], [4.195, 2.516, 15.081], [2.412, 4.269, 6.231], [7.969, 10.079, 11.479], [8.272, 2.757, 11.054], [9.667, 7.594, 5.868], [8.064, 9.692, 5.352], [2.746, 6.87, 9.648], [0.899, 9.18, 9.112], [7.376, 5.182, 8.362], [8.202, 6.032, 9.539], [0.034, 3.319, 10.11], [2.525, 3.488, 10.989], [4.644, 6.55, 21.837], [4.314, 8.3, 23.648], [3.165, 10.05, 23.222], [7.122, 4.8, 23.601], [8.549, 4.825, 19.679], [9.567, 8.303, 23.645], [7.165, 10.054, 21.642], [3.458, 6.363, 17.863], [0.501, 1.3, 22.115], [9.172, 1.148, 15.954], [5.758, 4.799, 22.123], [6.009, 8.216, 19.97], [3.168, 3.05, 23.219], [1.87, 4.806, 23.598], [3.975, 1.272, 16.166], [7.171, 6.544, 21.64], [6.002, 4.882, 20.02], [7.153, 9.968, 19.482], [4.641, 3.05, 21.829], [4.64, 10.053, 21.837], [9.892, 6.554, 21.832], [1.869, 1.3, 23.588], [9.566, 4.806, 23.648], [1.972, 10.177, 19.548], [3.152, 8.572, 19.062], [8.421, 6.55, 23.225], [5.756, 1.302, 22.126], [9.564, 1.296, 23.643], [8.419, 3.051, 23.23], [5.374, 3.522, 15.509], [1.916, 3.054, 21.635], [2.104, 2.998, 19.516], [4.632, 4.828, 18.436], [7.171, 3.051, 21.643], [8.668, 3.289, 17.66], [9.892, 3.054, 21.839], [0.824, 1.394, 20.033], [10.02, 4.821, 18.189], [9.886, 10.05, 21.827], [7.125, 8.3, 23.593], [9.8, 1.285, 17.812], [1.916, 10.047, 21.634], [1.92, 6.55, 21.635], [7.736, 10.191, 15.794], [7.356, 6.572, 19.59], [4.31, 1.305, 23.647], [5.019, 1.383, 17.801], [3.168, 6.549, 23.223], [3.266, 4.827, 19.909], [7.421, 3.045, 19.519], [2.234, 6.708, 19.486], [8.38, 9.749, 17.68], [0.686, 4.506, 19.836], [10.258, 8.061, 16.397], [0.507, 4.804, 22.12], [6.049, 6.397, 17.876], [1.872, 8.302, 23.592], [7.273, 5.55, 15.326], [0.809, 8.372, 20.012], [8.419, 10.05, 23.224], [7.122, 1.304, 23.602], [9.99, 8.307, 18.301], [5.964, 3.212, 18.12], [4.312, 4.796, 23.642], [0.505, 8.304, 22.117], [5.754, 8.302, 22.123], [8.907, 9.106, 14.501], [6.063, 1.306, 19.948], [8.503, 1.272, 19.354], [8.516, 8.285, 19.736], [0.638, 4.718, 16.127], [3.279, 1.193, 19.093], [1.9, 3.531, 16.493], [0.639, 6.548, 18.333], [8.244, 5.634, 13.858], [3.853, 8.26, 15.254], [5.399, 7.508, 12.973], [6.549, 8.166, 15.952], [3.323, 10.108, 13.523], [2.876, 7.658, 12.768], [3.208, 3.52, 17.739], [10.361, 2.42, 12.562], [5.635, 9.986, 18.069], [1.194, 8.652, 14.423], [7.498, 3.218, 15.769], [10.426, 9.938, 12.322], [0.584, 0.971, 12.005], [0.197, 4.926, 14.391], [8.604, 6.523, 17.762], [5.511, 8.297, 14.49], [7.268, 6.671, 16.592], [4.615, 8.149, 17.541]]}, "structure_after_r2SCAN": {"cell_angstrom": [10.5, 10.5, 29.0], "elements": "O Si Si O O Si Si O O Si O O O O O O Si Si O O O O O Si O O O O O Si O O Si Si Si O O O O O Si O Si O O Si O Si O O O O O O Si Si Si O Si O Si O O O O O Si Si Si O O O O O Hf O O O O O Hf O Hf O Hf O O O O Hf O O O O O Hf O Hf Hf O Hf O O Hf Hf O O O O Hf O O Hf O O Hf Hf O Hf Hf O Hf Hf O O O Hf O O O O Hf O Hf O O Hf Hf O O O O O O Al O Al O O O O O O O O O Lu O Al Al O Al Al Lu", "tags": "10001001011011011111001100001111101001110010110010011001110010110010011122221221212122121122222112222121121211221221121211111121211221122211111111111111111111111111", "positions_angstrom": [[5.258, 0.065, 11.702], [0.858, 0.258, 6.739], [0.683, 7.931, 6.391], [0.767, 7.976, 8.021], [1.301, 4.903, 13.039], [5.648, 7.048, 6.645], [1.409, 3.101, 6.804], [3.814, 5.338, 12.317], [6.904, 7.275, 5.593], [4.678, 0.326, 13.172], [0.672, 2.801, 17.568], [8.52, 2.298, 8.266], [0.438, 10.214, 17.876], [6.562, 1.366, 9.887], [2.857, 6.079, 8.111], [5.797, 10.09, 14.164], [2.318, 4.904, 11.795], [10.06, 8.177, 14.621], [9.681, 6.624, 14.097], [2.13, 8.42, 9.872], [10.346, 3.455, 6.546], [1.143, 9.414, 5.857], [4.518, 1.885, 13.472], [2.656, 8.665, 13.876], [4.306, 6.373, 5.99], [8.108, 4.556, 7.045], [7.948, 8.412, 7.678], [8.141, 2.042, 5.793], [9.165, 7.691, 11.369], [7.578, 2.569, 9.587], [9.55, 5.056, 11.64], [1.847, 5.924, 10.589], [4.17, 6.897, 12.023], [8.178, 8.204, 6.057], [6.531, 10.494, 10.726], [1.36, 10.481, 8.262], [1.685, 6.778, 5.863], [1.517, 1.22, 10.603], [6.304, 9.309, 9.661], [6.57, 1.34, 16.231], [8.206, 0.493, 6.347], [6.148, 6.028, 7.794], [9.672, 3.442, 11.45], [6.993, 0.261, 7.442], [2.515, 3.124, 14.827], [9.331, 9.29, 11.272], [1.627, 2.932, 8.391], [8.802, 3.104, 6.87], [10.0, 9.543, 9.811], [5.395, 8.51, 7.375], [6.852, 3.969, 9.296], [8.933, 4.153, 14.149], [4.184, 7.038, 10.388], [9.749, 0.4, 6.861], [2.838, 5.842, 6.517], [1.511, 2.722, 9.973], [8.53, 6.22, 11.063], [7.369, 6.013, 12.168], [6.639, 9.308, 8.11], [1.596, 1.596, 6.171], [4.018, 2.532, 14.895], [2.412, 4.269, 6.231], [7.935, 10.122, 11.45], [8.274, 2.746, 11.044], [9.667, 7.594, 5.868], [8.064, 9.692, 5.352], [2.729, 6.879, 9.608], [0.899, 9.18, 9.112], [7.376, 5.182, 8.362], [8.25, 6.047, 9.467], [0.038, 3.367, 10.107], [2.516, 3.504, 10.983], [4.553, 6.612, 21.613], [4.223, 8.362, 23.424], [3.074, 10.112, 22.998], [7.032, 4.862, 23.377], [8.439, 4.882, 19.47], [9.476, 8.365, 23.421], [7.074, 10.115, 21.418], [3.326, 6.421, 17.652], [0.411, 1.362, 21.891], [9.068, 1.183, 15.71], [5.667, 4.861, 21.899], [5.897, 8.274, 19.751], [3.077, 3.112, 22.995], [1.78, 4.867, 23.374], [3.836, 1.268, 15.964], [7.08, 6.606, 21.416], [5.892, 4.946, 19.8], [7.041, 10.029, 19.258], [4.55, 3.112, 21.604], [4.549, 10.115, 21.613], [9.802, 6.616, 21.608], [1.778, 1.362, 23.364], [9.475, 4.867, 23.424], [1.868, 10.243, 19.324], [3.032, 8.63, 18.849], [8.33, 6.612, 23.001], [5.665, 1.364, 21.902], [9.473, 1.358, 23.419], [8.329, 3.113, 23.006], [5.174, 3.543, 15.37], [1.825, 3.116, 21.411], [1.991, 3.047, 19.291], [4.505, 4.883, 18.219], [7.081, 3.113, 21.419], [8.543, 3.334, 17.448], [9.801, 3.116, 21.615], [0.727, 1.45, 19.826], [9.902, 4.883, 17.97], [9.795, 10.112, 21.603], [7.034, 8.362, 23.369], [9.666, 1.328, 17.57], [1.825, 10.109, 21.41], [1.829, 6.612, 21.411], [7.628, 10.244, 15.578], [7.24, 6.624, 19.369], [4.22, 1.367, 23.423], [4.919, 1.433, 17.568], [3.077, 6.611, 22.999], [3.168, 4.877, 19.703], [7.314, 3.102, 19.298], [2.11, 6.761, 19.263], [8.28, 9.835, 17.472], [0.585, 4.57, 19.606], [10.132, 8.126, 16.203], [0.416, 4.866, 21.896], [5.918, 6.45, 17.664], [1.782, 8.364, 23.368], [7.094, 5.579, 15.135], [0.703, 8.438, 19.797], [8.328, 10.112, 23.0], [7.031, 1.366, 23.378], [9.881, 8.387, 18.096], [5.839, 3.27, 17.92], [4.222, 4.858, 23.418], [0.415, 8.366, 21.893], [5.663, 8.363, 21.899], [8.786, 9.128, 14.298], [5.958, 1.362, 19.727], [8.391, 1.333, 19.143], [8.399, 8.336, 19.512], [0.493, 4.768, 15.961], [3.167, 1.262, 18.868], [1.744, 3.556, 16.285], [0.507, 6.613, 18.13], [8.103, 5.659, 13.694], [3.768, 8.306, 15.107], [5.383, 7.532, 12.869], [6.474, 8.225, 15.787], [3.196, 10.142, 13.384], [2.853, 7.672, 12.643], [3.054, 3.602, 17.512], [10.363, 2.466, 12.552], [5.526, 10.038, 17.854], [1.104, 8.62, 14.265], [7.33, 3.284, 15.579], [10.395, 9.97, 12.28], [0.553, 1.002, 11.988], [0.056, 4.965, 14.23], [8.479, 6.562, 17.542], [5.429, 8.362, 14.349], [7.142, 6.706, 16.39], [4.484, 8.205, 17.325]]}, "run_times": ["melt and quench of 2 cells with the learned potential PET-MAD, 64 runs (164 atoms): 2,126 to 6,002 s each on 4 vCPUs (AMD EPYC, Intel Xeon).", "r²SCAN relaxation, 128 runs (164 atoms): 113 to 1,000 s each on 16 vCPUs (AMD EPYC, Intel Xeon).", "HSE06 single point, 4 runs (164 atoms): 379 to 558 s each on 16 vCPUs (AMD EPYC)."]}